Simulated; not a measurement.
{"formula": "Cs2ScBr5", "space_group": "I4mm", "property": "effective masses", "method": {"name": "r²SCAN+rVV10 without spin–orbit coupling or phonons, as the bare bands' conductivity masses, averaged over each edge's carriers at 300 K", "program": "The DFT code and BoltzTraP2 26.3.1"}, "notes": ["A carrier's mass is the harmonic mean over directions.", "The distance to the next band is the least at one k-point, among the states within 0.1 eV of the edge.", "Values are capped at 50 mₑ. A heavier mass is only rough, and the interpolation's noise can make it far too light.", "Coordinates of k are in the reciprocal axes of the conventional cell.", "The remaining notes are on the crystal's structure and ground state.", "The gap of a halide in r²SCAN+rVV10 is typically 25 to 35% too narrow, by our tests."], "caution": "Some of these results are doubtful; see the notes after them.", "structure": {"cell": {"a": 7.965, "c": 9.982}, "sites": [["Cs", "4b", 0, 0.5, 0], ["Sc", "2a", 0, 0, 0.2071], ["Br", "2a", 0, 0, 0.9606], ["Br", "8c", 0.2278, 0.2278, 0.2556]], "relaxed_in": "r²SCAN+rVV10", "starting_structure": "a calculated one from the Alexandria database"}, "values": {"electron_mass_mₑ": 5.2, "electron_masses_by_direction_mₑ": {"in the ab plane": 3.5, "along c": "over 50"}, "electron_density_of_states_mass_mₑ": 7.3, "effective_density_of_conduction_states_at_300_K_per_cm3": 4.9e+20, "conduction_bottom_at": "zone-boundary point k = (0, 0, 1)", "distance_to_the_next_conduction_band_eV": 0.06, "hole_mass_mₑ": 2.5, "hole_masses_by_direction_mₑ": {"in the ab plane": 1.7, "along c": 23}, "hole_density_of_states_mass_mₑ": 3.5, "effective_density_of_valence_states_at_300_K_per_cm3": 1.6e+20, "valence_top_at": "Γ", "distance_to_the_next_valence_band_eV": 0.04}, "ground_state": {"method": "r²SCAN+rVV10", "program": "dft", "energy_above_hull_meV_per_atom": 65, "magnetic_order": "none"}, "notes_on_the_results": {"notes": ["Electrons, whose edge lies at the zone-boundary point k = (0, 0, 1): 3.49 mₑ in the ab plane and 140 along c, with a harmonic mean of 5.17. Their density-of-states mass, with all bands and valleys, is 7.25 mₑ. At the edge's own wavevector, the next band lies 0.23 eV higher. Among the states within 0.1 eV of the edge, that vertical distance falls to about 0.06 eV.", "HSE06 puts the conduction bottom at Γ, so the electrons' masses may differ from these.", "The remaining notes are on the crystal's structure and ground state.", "Another structure of this formula, one from Alexandria in space group P4/mmm, lies 29 meV per atom below the crystal."], "on_the_method": {"known_error": "We have no test on bands as narrow as its electrons', whose masses depend strongly on the functional, and whose real carriers often hop as small polarons, while in our tests the holes' masses of nine semiconductors were 13% off HSE06's."}}, "run_times": {"this_property": ["r²SCAN+rVV10 single point with band energies, 2 runs (8 atoms, 3×3×3 k-mesh): 7 s (bands at 1 k-point) and 16 s (bands at 27 k-points) on 4 vCPUs (Intel Xeon).", "r²SCAN+rVV10 single point with band energies, 4 runs (8 atoms, 3×3×3 k-mesh): from 8 s (bands at 109 k-points) to 21 s (bands at 320 k-points) on 16 vCPUs (Intel Xeon), summing to 63 s.", "BoltzTraP2, band interpolation and Boltzmann transport (8 atoms, 9 bands, 258 irreducible k-points): 6 s on 4 vCPUs (AMD EPYC).", "Together these used 19 vCPU-minutes."]}}